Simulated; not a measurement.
{"formula": "C13H9CoN5O5", "space_group": "C2/c", "property": "orbital make-up of the electronic states", "method": {"name": "r²SCAN+rVV10, with Löwdin's projections of the states", "program": "our DFT code", "known_error": "In our tests on 61 crystals, our DFT code and VASP agreed within 0.05 eV on a centre and 1 point on a share nine times in ten, but another choice of orbitals often changes a share by 10 to 60% of itself, and typically moves a centre by 0.1 eV, or by 0.3 for an early metal's d and 0.7 for a metal's p."}, "notes": ["Our DFT code projects the states on free atoms' orbitals, made orthogonal by Löwdin's method, and our own script averages over energy, so counts and shares are approximate.", "A shell's centre is the mean energy of the middle 80% of its filled states, over all its element's atoms, and its marks are the means around their 10% and 90% points. Its count includes its share of the bonds, so a formally empty shell has one too.", "Energies are from the valence-band top, and states are counted down to −12 eV. A shell may have gaps between its marks, so its centre is a mean and needn't be a level. Weight in a distant band can pull a mark far out, and the centre too.", "The shares of the highest filled and the lowest empty state are means over any states that are degenerate with them. Those within 0.3 eV can differ, since a flatter band nearby can outweigh that state.", "The rest of the states lies in shells that aren't named, such as most elements' outer s, or in no orbital, as between the atoms. Most metals' empty p shells aren't projected on, so their neighbours' counts and shares take in part of that weight.", "The remaining notes are on the crystal's structure and ground state.", "Without a U, the gap in r²SCAN+rVV10 of a compound with moments on an open d shell can be several times too narrow.", "r²SCAN+rVV10 can choose the wrong magnetic order, or give one to a crystal that really has none."], "caution": "Some of these results are doubtful; see the notes after them.", "values": {"filled_shells": {"Co 3d": {"electrons_per_atom": 7.2, "centre_eV": -1.83, "lower_mark_eV": -4.8, "upper_mark_eV": -0.1}, "C 2p": {"electrons_per_atom": 2.6, "centre_eV": -5.95, "lower_mark_eV": -10.1, "upper_mark_eV": -1.6}, "O 2p": {"electrons_per_atom": 4.6, "centre_eV": -4.56, "lower_mark_eV": -9.4, "upper_mark_eV": -1.8}, "N 2p": {"electrons_per_atom": 3.0, "centre_eV": -6.47, "lower_mark_eV": -10.8, "upper_mark_eV": -2.5}, "H 1s": {"electrons_per_atom": 0.7, "centre_eV": -7.44, "lower_mark_eV": -10.6, "upper_mark_eV": -5.1}}, "shares_within_0.3_eV_of_the_valence_band_top_percent": {"Co 3d": 82, "O 2p": 9, "N 2p": 3, "C 2p": 3, "the rest": 3}, "shares_within_0.3_eV_of_the_conduction_band_bottom_percent": {"Co 3d": 80, "C 2p": 14, "O 2p": 4, "N 2p": 1, "the rest": 2}, "shares_of_the_highest_filled_state_percent": {"Co 3d": 89, "O 2p": 6, "C 2p": 3, "N 2p": 1, "the rest": 1}, "shares_of_the_lowest_empty_state_percent": {"Co 3d": 70, "C 2p": 22, "O 2p": 5, "N 2p": 1, "the rest": 2}, "other_spins_edge_below_the_valence_band_top_eV": 0.18, "other_spins_edge_above_the_conduction_band_bottom_eV": 0.52, "top_and_bottom_have_opposite_spins": false}, "structure": {"cell": {"a": 12.347, "b": 13.637, "c": 7.371, "beta": 94.43}, "sites": [["Co", "4a", 0, 0, 0], ["C", "4e", 0, 0.1752, 0.25], ["C", "4e", 0, 0.2853, 0.25], ["C", "4e", 0, 0.4888, 0.25], ["C", "8f", 0.0812, 0.3355, 0.1676], ["C", "8f", 0.0839, 0.4374, 0.1768], ["C", "8f", 0.1785, 0.409, 0.5934], ["C", "8f", 0.2204, 0.1096, 0.4587], ["C", "8f", 0.2299, 0.0473, 0.9241], ["O", "4e", 0, 0.9176, 0.25], ["O", "8f", 0.0375, 0.1337, 0.1159], ["O", "8f", 0.0873, 0.2214, 0.7464], ["N", "4e", 0, 0.822, 0.25], ["N", "8f", 0.1638, 0.023, 0.4686], ["N", "8f", 0.1723, 0.4903, 0.1146], ["H", "4e", 0, 0.568, 0.25], ["H", "8f", 0.1123, 0.3602, 0.6145], ["H", "8f", 0.1417, 0.294, 0.1018], ["H", "8f", 0.1847, 0.1786, 0.4928], ["H", "8f", 0.2078, 0.1234, 0.9092]], "relaxed_in": "r²SCAN+rVV10", "starting_structure": "a measured one from the Crystallography Open Database"}, "ground_state": {"method": "r²SCAN+rVV10", "program": "our DFT code", "energy_above_hull_meV_per_atom": 321, "magnetic_order": "ferromagnetic", "kind_of_order_is_decided_in_this_method": false}, "notes_on_the_results": {"notes": ["What a shell has below the lowest energy that is counted, as in the 2s bands of N, O and F, is left out, so its count can be short. That limit may run through a band here, so the marks and centres of C 2p, N 2p and H 1s may depend on it.", "The remaining notes are on the crystal's structure and ground state.", "The magnetic order is undecided, since the lowest states are too close to rank with confidence."]}, "run_times": {"this_property": ["Our DFT code, r²SCAN+rVV10 single point with density of states (66 atoms, 36 k-points, 288-point k-mesh for the density of states, spin-polarised): 4.9 min on 16 vCPUs (AMD EPYC)."]}}